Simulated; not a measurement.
{"formula": "BaGa2O4", "space_group": "Ama2", "property": "Bader charges", "method": {"name": "r²SCAN, with Bader's analysis of the density", "program": "our DFT code", "known_error": "In our tests on over 100 crystals, our DFT code's and VASP's mean charges of an element differed by 0.01 e in the median, and by about 0.3 e at most, in perchlorates, where our DFT code's match a calculation with all the electrons."}, "notes": ["A Bader charge is not an oxidation state: in a salt it's usually smaller, and in an alloy it also counts how the atoms share the space.", "Our own script averages the atoms' charges, and gives any maximum of the density on a bond between two like atoms of a non-metal or metalloid to those atoms.", "The remaining notes are on the crystal's structure and ground state.", "The gap in r²SCAN is typically 20 to 30% too narrow, by our tests."], "values": {"mean_charges_e": {"Ba": 1.64, "Ga": 1.91, "O": -1.37}, "mean_basin_volumes_Å3": {"Ba": 25.6, "Ga": 9.1, "O": 16.5}}, "structure": {"cell": {"a": 8.887, "b": 9.323, "c": 5.334}, "sites": [["Ba", "4b", 0.25, 0.0035, 0], ["Ga", "8c", 0.053, 0.3276, 0.0229], ["O", "4a", 0, 0, 0.6642], ["O", "4b", 0.25, 0.3007, 0.1188], ["O", "8c", 0.0398, 0.3248, 0.6795]], "relaxed_in": "r²SCAN", "starting_structure": "a calculated one from the Open Quantum Materials Database"}, "ground_state": {"method": "r²SCAN", "program": "our DFT code", "energy_above_hull_meV_per_atom": 11, "magnetic_order": "none"}, "notes_on_the_results": {"notes": ["The remaining notes are on the crystal's structure and ground state.", "The crystal lies 11 meV per atom above another structure of this formula, one built by analogy with a form of BaFe₂O₄, in space group Cmc2_1."]}, "run_times": {"this_property": ["Our DFT code, r²SCAN single point with Bader charges (14 atoms, 180 k-points): 25 s on 4 vCPUs (AMD EPYC)."]}}